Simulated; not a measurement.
{"formula": "Nb2VFe", "space_group": "P4/mmm", "property": "magnetic ground state among collinear orders", "method": {"name": "r²SCAN", "program": "dft", "known_error": "On metals of V to Ni other than oxides and halides in our tests, it told rightly whether a magnet has a net moment or is an antiferromagnet in 82 of 96, made strong magnets' net moments 14% too large on average, and gave moments to 13 of 22 that have no magnetic order. Its competing phases and elements may have used any of our builds. Put on one zero, their energies agreed within 0.13 meV per atom in nine of ten, but about one magnetic run in fifty ended in another state."}, "notes": ["The moments are spins alone, and a site's is that within a sphere whose radius is about 0.4 of its atom's shortest bond.", "r²SCAN puts the magnetic metals Cr, Fe and Co too low in energy beside many of their compounds, so one that has been made can seem unstable, most of all where that element is among its competing phases.", "Plain r²SCAN's moments in the antiferromagnetic metals that we tested were about right where the measured ones are large, but 1 to 2 μB too high where those are about 2 μB or less. Plain r²SCAN also gives moments, small or large, to many metals that have no magnetic order."], "caution": "Some of these results are doubtful; see the notes after them.", "structure": {"cell": {"a": 4.377, "c": 3.122}, "sites": [["Nb", "2e", 0, 0.5, 0.5], ["V", "1a", 0, 0, 0], ["Fe", "1c", 0.5, 0.5, 0]], "relaxed_in": "r²SCAN", "starting_structure": "a calculated one from the Alexandria database"}, "values": {"magnetic_order": "antiferromagnetic", "kind_of_order_is_decided_in_this_method": true, "net_moment_μB_per_formula_unit": 0.0, "site_moments_μB": {"Fe": [1.63, -1.63]}, "list_of_orders": [{"order": "the ground state's order (spins opposed in none of the Fe–Fe pairs at 3.12 Å and all at 4.38 Å)", "energy_meV_per_magnetic_atom": -46}, {"order": "spins opposed in half of the V–V pairs at 3.12 Å, half of the Fe–Fe pairs at 3.12 Å and none at 4.38 Å (0.7 μB on V)", "energy_meV_per_magnetic_atom": -18.1}, {"order": "spins opposed in half of the Fe–Fe pairs at 3.12 Å and all at 4.38 Å", "energy_meV_per_magnetic_atom": -4.9}, {"order": "parallel spins", "energy_meV_per_magnetic_atom": 0}]}, "ground_state": {"method": "r²SCAN", "program": "dft", "energy_above_hull_meV_per_atom": 104}, "notes_on_the_results": {"notes": ["By their coarse meshes of k-points, the list's energies can be several meV off.", "Spins are parallel out to 3.12 Å, and opposed in all of the Fe–Fe pairs at 4.38 Å and in all at 5.38 Å. The spins form alternating (110) layers, 3.1 Å apart.", "This is the lowest state found from 14 collinear starts. The list's distances and energies, per Fe, are from rougher runs with fewer k-points, on the structure relaxed from parallel spins. With the two compared states relaxed and with the full k-points, this state lies 44 meV per Fe below parallel spins. The list leaves out further states, from −1.2 up."]}}